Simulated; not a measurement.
{"material": "amorphous Si₂Sm₂O₇ on GaN", "family": "amorphous insulators on GaN and silicon carbide", "design": {"channel": "GaN", "host": "Si", "guest": "Sm", "share": 0.5, "nitrogen": 0}, "what": "one periodic stack of amorphous Si₂Sm₂O₇ and GaN(0001), with two interfaces", "formula": "Ga120Sm20H18N120O79Si20", "method": "Quenched from the melt with the learned potential PET-MAD, and partly relaxed in r²SCAN (our DFT code) with the channel's inner planes held. The barriers use this stack's line-up, HSE06 edges for the channel, and dielectric-dependent PBE0 edges for the vibrating glass. The channel is two mirrored halves, whose backs are capped with hydrogen and face each other across a gap.", "check_against_measurements": {"summary": "Barriers for holes were compared with 18 photoemission values from three groups, mostly of simple oxides on GaN. A change of insulator within one group's values was 0.63 eV off, against 1.03 eV for predicting no change, but among the metal oxides alone it was hardly better than predicting no change. Barriers for electrons failed the same check (1.6 eV off, no better than no change), and oxynitrides, the interface's own dipole and the other properties are unchecked.", "properties": {"barrier for holes": {"bar": "missed, with an error in a change of 0.63 eV, where 0.5 was allowed and predicting no change gives 1.03", "least_change_taken_as_resolved": "0.65 eV"}}, "failed": {"barrier for electrons": "an error in a change of 1.63 eV, against a bar of 0.50 and 1.60 for predicting no change"}}, "known_limit": "Against 12 measured cases on GaN and SiC, ten of this method's conduction edges were within about 0.8 eV, as often high as low. MgO's was about 3 eV too low, and that of an oxide of Al and Ti 1.5 eV too high. So a change in the barrier for electrons between insulators was no better than predicting none. Where our DFT code holds a lanthanide's 4f shell in the core, it uses pslibrary's PAW files with an added f projector. That projector was set by agreement with VASP, so a repeat in VASP isn't wholly independent.", "caveats": ["The learned potential treated Sm as Y. DFT has Sm with its 4f shell in the core, so the edges leave out any 4f levels.", "By our own rule, a cell is partly crystallised if its cations' strongest Bragg peak is over half a perfect crystal's. Glassy ones have 0.15 to 0.4 of it, and some lie between.", "The hybrid's gaps of these glasses can miss those of real films by about 2 eV either way. Silica's is 9.9 eV against a measured 8.9 (Afanas'ev and Stesmans, 2000), and MgO's barriers on GaN are 2.3 eV for holes and 0.1 for electrons, against a measured 1.2 and 2.8 (Supardan and colleagues, 2019)."], "against_photoemission": "This very pair wasn't compared. In the check's SiO₂ on GaN, the barrier for holes is within 0.1 eV of the median of 2 series of measurements (whose values span 1.2 eV). This design may miss by another amount.", "quench_ps": 13.8, "partly_crystallised": false, "strongest_bragg_peak_of_the_cations": 0.245, "barriers_ev": {"electrons": 2.681, "holes": 1.186}, "r2scan_gap_at_one_k_point_ev": 2.236, "largest_force_left_ev_angstrom": 0.12, "structure_from_learned_potential": {"lattice_angstrom": [[9.567, 5.524, 0.0], [-9.567, 5.524, 0.0], [0.0, 0.0, 45.34]], "sites_fractional": [["Ga", 0.0122, 0.5011, 0.6221], ["Ga", 0.171, 0.8346, 0.6152], ["Ga", 0.0018, 0.9938, 0.6193], ["Ga", 0.1726, 0.3314, 0.6194], ["Ga", 0.3396, 0.6743, 0.6171], ["Ga", 0.3291, 0.1651, 0.6196], ["Ga", 0.5023, 0.5106, 0.6233], ["Ga", 0.6745, 0.841, 0.6194], ["Ga", 0.5036, 0.0039, 0.6159], ["Ga", 0.6663, 0.3384, 0.6201], ["Ga", 0.833, 0.6661, 0.6159], ["Ga", 0.8327, 0.1702, 0.6212], ["N", 0.1683, 0.6655, 0.6041], ["N", 0.3372, 0.0044, 0.6035], ["N", 0.1638, 0.1623, 0.604], ["N", 0.3364, 0.5043, 0.6055], ["N", 0.5071, 0.8385, 0.6041], ["N", 0.4983, 0.3397, 0.6074], ["N", 0.6654, 0.6708, 0.6045], ["N", 0.8408, 0.0077, 0.6055], ["N", 0.6699, 0.1732, 0.6041], ["N", 0.8411, 0.4976, 0.6063], ["N", 0.0009, 0.8294, 0.6028], ["N", 0.0041, 0.3333, 0.607], ["Ga", 0.1659, 0.6652, 0.5612], ["Ga", 0.3342, 0.0015, 0.5609], ["Ga", 0.1659, 0.1658, 0.5616], ["Ga", 0.3344, 0.5001, 0.5623], ["Ga", 0.5014, 0.8338, 0.5612], ["Ga", 0.4997, 0.3348, 0.563], ["Ga", 0.665, 0.6668, 0.5618], ["Ga", 0.8348, 0.0017, 0.5623], ["Ga", 0.6681, 0.1683, 0.5616], ["Ga", 0.835, 0.4987, 0.5623], ["Ga", 0.9997, 0.8332, 0.5605], ["Ga", 0.0004, 0.3331, 0.5628], ["N", 0.0, 0.5, 0.5474], ["N", 0.1667, 0.8333, 0.5474], ["N", 0.0, 0.0, 0.5474], ["N", 0.1667, 0.3333, 0.5474], ["N", 0.3333, 0.6667, 0.5474], ["N", 0.3333, 0.1667, 0.5474], ["N", 0.5, 0.5, 0.5474], ["N", 0.6667, 0.8333, 0.5474], ["N", 0.5, 0.0, 0.5474], ["N", 0.6667, 0.3333, 0.5474], ["N", 0.8333, 0.6667, 0.5474], ["N", 0.8333, 0.1667, 0.5474], ["Ga", 0.0, 0.5, 0.5043], ["Ga", 0.1667, 0.8333, 0.5043], ["Ga", 0.0, 0.0, 0.5043], ["Ga", 0.1667, 0.3333, 0.5043], ["Ga", 0.3333, 0.6667, 0.5043], ["Ga", 0.3333, 0.1667, 0.5043], ["Ga", 0.5, 0.5, 0.5043], ["Ga", 0.6667, 0.8333, 0.5043], ["Ga", 0.5, 0.0, 0.5043], ["Ga", 0.6667, 0.3333, 0.5043], ["Ga", 0.8333, 0.6667, 0.5043], ["Ga", 0.8333, 0.1667, 0.5043], ["N", 0.1667, 0.6667, 0.4901], ["N", 0.3333, 1.0, 0.4901], ["N", 0.1667, 0.1667, 0.4901], ["N", 0.3333, 0.5, 0.4901], ["N", 0.5, 0.8333, 0.4901], ["N", 0.5, 0.3333, 0.4901], ["N", 0.6667, 0.6667, 0.4901], ["N", 0.8333, 1.0, 0.4901], ["N", 0.6667, 0.1667, 0.4901], ["N", 0.8333, 0.5, 0.4901], ["N", 0.0, 0.8333, 0.4901], ["N", 1.0, 0.3333, 0.4901], ["Ga", 0.1667, 0.6667, 0.447], ["Ga", 0.3333, 1.0, 0.447], ["Ga", 0.1667, 0.1667, 0.447], ["Ga", 0.3333, 0.5, 0.447], ["Ga", 0.5, 0.8333, 0.447], ["Ga", 0.5, 0.3333, 0.447], ["Ga", 0.6667, 0.6667, 0.447], ["Ga", 0.8333, 1.0, 0.447], ["Ga", 0.6667, 0.1667, 0.447], ["Ga", 0.8333, 0.5, 0.447], ["Ga", 0.0, 0.8333, 0.447], ["Ga", 1.0, 0.3333, 0.447], ["N", 0.0, 0.5, 0.4329], ["N", 0.1667, 0.8333, 0.4329], ["N", 0.0, 0.0, 0.4329], ["N", 0.1667, 0.3333, 0.4329], ["N", 0.3333, 0.6667, 0.4329], ["N", 0.3333, 0.1667, 0.4329], ["N", 0.5, 0.5, 0.4329], ["N", 0.6667, 0.8333, 0.4329], ["N", 0.5, 0.0, 0.4329], ["N", 0.6667, 0.3333, 0.4329], ["N", 0.8333, 0.6667, 0.4329], ["N", 0.8333, 0.1667, 0.4329], ["Ga", 0.0, 0.5, 0.3897], ["Ga", 0.1667, 0.8333, 0.3897], ["Ga", 0.0, 0.0, 0.3897], ["Ga", 0.1667, 0.3333, 0.3897], ["Ga", 0.3333, 0.6667, 0.3897], ["Ga", 0.3333, 0.1667, 0.3897], ["Ga", 0.5, 0.5, 0.3897], ["Ga", 0.6667, 0.8333, 0.3897], ["Ga", 0.5, 0.0, 0.3897], ["Ga", 0.6667, 0.3333, 0.3897], ["Ga", 0.8333, 0.6667, 0.3897], ["Ga", 0.8333, 0.1667, 0.3897], ["N", 0.1667, 0.6667, 0.3756], ["N", 0.3333, 1.0, 0.3756], ["N", 0.1667, 0.1667, 0.3756], ["N", 0.3333, 0.5, 0.3756], ["N", 0.5, 0.8333, 0.3756], ["N", 0.5, 0.3333, 0.3756], ["N", 0.6667, 0.6667, 0.3756], ["N", 0.8333, 1.0, 0.3756], ["N", 0.6667, 0.1667, 0.3756], ["N", 0.8333, 0.5, 0.3756], ["N", 0.0, 0.8333, 0.3756], ["N", 1.0, 0.3333, 0.3756], ["H", 0.3333, 1.0, 0.3531], ["H", 0.1667, 0.1667, 0.3531], ["H", 0.3333, 0.5, 0.3531], ["H", 0.5, 0.8333, 0.3531], ["H", 0.6667, 0.6667, 0.3531], ["H", 0.6667, 0.1667, 0.3531], ["H", 0.8333, 0.5, 0.3531], ["H", 0.0, 0.8333, 0.3531], ["H", 1.0, 0.3333, 0.3531], ["Ga", 0.0027, 0.5025, 0.0032], ["Ga", 0.1659, 0.8338, 0.0018], ["Ga", 0.006, 0.0078, 0.9954], ["Ga", 0.167, 0.3365, 0.999], ["Ga", 0.3312, 0.6653, 0.0027], ["Ga", 0.3344, 0.1665, 0.0015], ["Ga", 0.4934, 0.4948, 0.0005], ["Ga", 0.6749, 0.829, 0.9986], ["Ga", 0.4983, 0.9982, 0.0011], ["Ga", 0.6628, 0.334, 0.0026], ["Ga", 0.8349, 0.6661, 0.0019], ["Ga", 0.8311, 0.1761, 0.9953], ["N", 0.1681, 0.6707, 0.0164], ["N", 0.3337, 0.9987, 0.0157], ["N", 0.1686, 0.1713, 0.0134], ["N", 0.3308, 0.4997, 0.0156], ["N", 0.5067, 0.8324, 0.0122], ["N", 0.497, 0.3327, 0.0157], ["N", 0.6648, 0.6623, 0.0139], ["N", 0.8338, 0.0054, 0.0099], ["N", 0.6652, 0.1647, 0.0137], ["N", 0.8343, 0.5001, 0.0152], ["N", 0.0, 0.8386, 0.0136], ["N", 0.9965, 0.3305, 0.0137], ["Ga", 0.167, 0.6676, 0.0586], ["Ga", 0.3335, 1.0, 0.058], ["Ga", 0.1665, 0.1673, 0.0566], ["Ga", 0.3325, 0.4989, 0.0578], ["Ga", 0.5016, 0.8333, 0.0569], ["Ga", 0.4991, 0.3331, 0.058], ["Ga", 0.6658, 0.6659, 0.0573], ["Ga", 0.8343, 0.0018, 0.0553], ["Ga", 0.6676, 0.1662, 0.057], ["Ga", 0.8336, 0.5002, 0.058], ["Ga", 0.0005, 0.8353, 0.0569], ["Ga", 0.9993, 0.3317, 0.0569], ["N", 0.0, 0.5, 0.0714], ["N", 0.1667, 0.8333, 0.0714], ["N", 0.0, 0.0, 0.0714], ["N", 0.1667, 0.3333, 0.0714], ["N", 0.3333, 0.6667, 0.0714], ["N", 0.3333, 0.1667, 0.0714], ["N", 0.5, 0.5, 0.0714], ["N", 0.6667, 0.8333, 0.0714], ["N", 0.5, 0.0, 0.0714], ["N", 0.6667, 0.3333, 0.0714], ["N", 0.8333, 0.6667, 0.0714], ["N", 0.8333, 0.1667, 0.0714], ["Ga", 0.0, 0.5, 0.1146], ["Ga", 0.1667, 0.8333, 0.1146], ["Ga", 0.0, 0.0, 0.1146], ["Ga", 0.1667, 0.3333, 0.1146], ["Ga", 0.3333, 0.6667, 0.1146], ["Ga", 0.3333, 0.1667, 0.1146], ["Ga", 0.5, 0.5, 0.1146], ["Ga", 0.6667, 0.8333, 0.1146], ["Ga", 0.5, 0.0, 0.1146], ["Ga", 0.6667, 0.3333, 0.1146], ["Ga", 0.8333, 0.6667, 0.1146], ["Ga", 0.8333, 0.1667, 0.1146], ["N", 0.1667, 0.6667, 0.1287], ["N", 0.3333, 1.0, 0.1287], ["N", 0.1667, 0.1667, 0.1287], ["N", 0.3333, 0.5, 0.1287], ["N", 0.5, 0.8333, 0.1287], ["N", 0.5, 0.3333, 0.1287], ["N", 0.6667, 0.6667, 0.1287], ["N", 0.8333, 1.0, 0.1287], ["N", 0.6667, 0.1667, 0.1287], ["N", 0.8333, 0.5, 0.1287], ["N", 0.0, 0.8333, 0.1287], ["N", 1.0, 0.3333, 0.1287], ["Ga", 0.1667, 0.6667, 0.1718], ["Ga", 0.3333, 1.0, 0.1718], ["Ga", 0.1667, 0.1667, 0.1718], ["Ga", 0.3333, 0.5, 0.1718], ["Ga", 0.5, 0.8333, 0.1718], ["Ga", 0.5, 0.3333, 0.1718], ["Ga", 0.6667, 0.6667, 0.1718], ["Ga", 0.8333, 1.0, 0.1718], ["Ga", 0.6667, 0.1667, 0.1718], ["Ga", 0.8333, 0.5, 0.1718], ["Ga", 0.0, 0.8333, 0.1718], ["Ga", 1.0, 0.3333, 0.1718], ["N", 0.0, 0.5, 0.186], ["N", 0.1667, 0.8333, 0.186], ["N", 0.0, 0.0, 0.186], ["N", 0.1667, 0.3333, 0.186], ["N", 0.3333, 0.6667, 0.186], ["N", 0.3333, 0.1667, 0.186], ["N", 0.5, 0.5, 0.186], ["N", 0.6667, 0.8333, 0.186], ["N", 0.5, 0.0, 0.186], ["N", 0.6667, 0.3333, 0.186], ["N", 0.8333, 0.6667, 0.186], ["N", 0.8333, 0.1667, 0.186], ["Ga", 0.0, 0.5, 0.2291], ["Ga", 0.1667, 0.8333, 0.2291], ["Ga", 0.0, 0.0, 0.2291], ["Ga", 0.1667, 0.3333, 0.2291], ["Ga", 0.3333, 0.6667, 0.2291], ["Ga", 0.3333, 0.1667, 0.2291], ["Ga", 0.5, 0.5, 0.2291], ["Ga", 0.6667, 0.8333, 0.2291], ["Ga", 0.5, 0.0, 0.2291], ["Ga", 0.6667, 0.3333, 0.2291], ["Ga", 0.8333, 0.6667, 0.2291], ["Ga", 0.8333, 0.1667, 0.2291], ["N", 0.1667, 0.6667, 0.2432], ["N", 0.3333, 1.0, 0.2432], ["N", 0.1667, 0.1667, 0.2432], ["N", 0.3333, 0.5, 0.2432], ["N", 0.5, 0.8333, 0.2432], ["N", 0.5, 0.3333, 0.2432], ["N", 0.6667, 0.6667, 0.2432], ["N", 0.8333, 1.0, 0.2432], ["N", 0.6667, 0.1667, 0.2432], ["N", 0.8333, 0.5, 0.2432], ["N", 0.0, 0.8333, 0.2432], ["N", 1.0, 0.3333, 0.2432], ["H", 0.3333, 1.0, 0.2657], ["H", 0.1667, 0.1667, 0.2657], ["H", 0.3333, 0.5, 0.2657], ["H", 0.5, 0.8333, 0.2657], ["H", 0.6667, 0.6667, 0.2657], ["H", 0.6667, 0.1667, 0.2657], ["H", 0.8333, 0.5, 0.2657], ["H", 0.0, 0.8333, 0.2657], ["H", 1.0, 0.3333, 0.2657], ["O", 0.3285, 0.1251, 0.9617], ["Si", 0.464, 0.4855, 0.9272], ["O", 0.5694, 0.988, 0.8378], ["O", 0.1903, 0.8448, 0.6557], ["O", 0.9951, 0.9262, 0.6574], ["O", 0.7031, 0.9566, 0.785], ["O", 0.9042, 0.9334, 0.8138], ["O", 0.6336, 0.5598, 0.922], ["O", 0.0276, 0.6695, 0.7522], ["O", 0.0612, 0.7665, 0.8324], ["O", 0.1796, 0.952, 0.7058], ["O", 0.6504, 0.2171, 0.9106], ["Sm", 0.1851, 0.1368, 0.9236], ["Si", 0.7554, 0.7059, 0.9367], ["Sm", 0.503, 0.8037, 0.9335], ["O", 0.5464, 0.2458, 0.8571], ["O", 0.6075, 0.9584, 0.9019], ["O", 0.8718, 0.7798, 0.9114], ["Si", 0.2278, 0.2182, 0.6796], ["Si", 0.7321, 0.3696, 0.7744], ["O", 0.2774, 0.8133, 0.7937], ["Si", 0.469, 0.5853, 0.6953], ["O", 0.0009, 0.2707, 0.7331], ["Sm", 0.9645, 0.5151, 0.7184], ["O", 0.0417, 0.5322, 0.9634], ["O", 0.1552, 0.5403, 0.9138], ["Si", 0.578, 0.5903, 0.8374], ["Sm", 0.9781, 0.8341, 0.7413], ["Si", 0.2234, 0.5984, 0.6791], ["O", 0.7932, 0.7781, 0.7019], ["Sm", 0.037, 0.6115, 0.798], ["O", 0.3079, 0.8272, 0.863], ["Si", 0.0464, 0.1356, 0.8676], ["O", 0.5133, 0.4558, 0.8153], ["O", 0.7076, 0.6006, 0.8569], ["O", 0.7956, 0.345, 0.7446], ["O", 0.7686, 0.5249, 0.7079], ["O", 0.8429, 0.6709, 0.9613], ["O", 0.1496, 0.5853, 0.8419], ["Sm", 0.2948, 0.704, 0.7513], ["O", 0.8243, 0.2698, 0.863], ["O", 0.3139, 0.0013, 0.9137], ["O", 0.6863, 0.2238, 0.7936], ["O", 0.3124, 0.6528, 0.9619], ["Si", 0.9675, 0.1155, 0.7215], ["O", 0.1046, 0.4905, 0.7654], ["O", 0.3439, 0.2739, 0.7049], ["O", 0.9936, 0.0425, 0.7496], ["O", 0.2173, 0.3293, 0.6579], ["O", 0.5201, 0.0252, 0.6568], ["Si", 0.2844, 0.9665, 0.789], ["Si", 0.761, 0.8486, 0.7934], ["O", 0.5936, 0.1483, 0.7057], ["Si", 0.1694, 0.5154, 0.9482], ["O", 0.4432, 0.8977, 0.7335], ["O", 0.459, 0.9681, 0.9599], ["Si", 0.1444, 0.7194, 0.8564], ["Sm", 0.0093, 0.6674, 0.9297], ["O", 0.9766, 0.2336, 0.7919], ["O", 0.0699, 0.2371, 0.8967], ["O", 0.0694, 0.1346, 0.6946], ["Sm", 0.5567, 0.3431, 0.7118], ["Sm", 0.1041, 0.1098, 0.7962], ["O", 0.1401, 0.2335, 0.8413], ["Si", 0.079, 0.3325, 0.7659], ["O", 0.6474, 0.3347, 0.9632], ["Sm", 0.7886, 0.1286, 0.8241], ["O", 0.3012, 0.5327, 0.6998], ["Si", 0.8141, 0.6558, 0.6861], ["Si", 0.7127, 0.8645, 0.6924], ["O", 0.4143, 0.6569, 0.7814], ["Si", 0.6486, 0.1699, 0.6711], ["Sm", 0.4972, 0.2401, 0.812], ["O", 0.3425, 0.7077, 0.6572], ["O", 0.8113, 0.2204, 0.9542], ["Sm", 0.4612, 0.4982, 0.7697], ["O", 0.6811, 0.788, 0.9546], ["O", 0.6339, 0.3048, 0.6612], ["O", 0.5184, 0.5267, 0.7229], ["O", 0.0885, 0.0218, 0.8795], ["O", 0.7958, 0.0116, 0.7124], ["O", 0.8758, 0.0476, 0.8637], ["Sm", 0.8178, 0.1453, 0.9011], ["O", 0.8166, 0.4882, 0.7986], ["O", 0.4438, 0.5945, 0.8523], ["Sm", 0.434, 0.774, 0.8248], ["O", 0.2734, 0.124, 0.6586], ["O", 0.0301, 0.6882, 0.8828], ["O", 0.0293, 0.0413, 0.9565], ["O", 0.2844, 0.0668, 0.8165], ["O", 0.7988, 0.1937, 0.6611], ["O", 0.772, 0.6139, 0.6534], ["Sm", 0.3612, 0.9227, 0.6925], ["Sm", 0.7388, 0.4017, 0.8754], ["O", 0.4243, 0.5996, 0.914], ["O", 0.4357, 0.07, 0.7744], ["O", 0.7776, 0.7574, 0.7682], ["O", 0.1825, 0.8453, 0.9602], ["O", 0.1579, 0.3704, 0.959], ["O", 0.5066, 0.544, 0.664], ["O", 0.5511, 0.7572, 0.702], ["O", 0.5842, 0.3648, 0.7646], ["O", 0.3582, 0.3495, 0.908], ["O", 0.7134, 0.8905, 0.6581], ["Si", 0.7368, 0.3084, 0.9394], ["O", 0.2259, 0.3289, 0.7706], ["Sm", 0.9192, 0.8122, 0.8617], ["Sm", 0.25, 0.4616, 0.8798], ["Sm", 0.6236, 0.0679, 0.7524], ["O", 0.0685, 0.5056, 0.6641], ["O", 0.1989, 0.6841, 0.7058], ["O", 0.6429, 0.7414, 0.8189], ["Sm", 0.4817, 0.0397, 0.8776], ["Si", 0.3272, 0.9865, 0.9484], ["O", 0.145, 0.9445, 0.7729], ["Si", 0.0936, 0.8852, 0.6756], ["O", 0.8423, 0.452, 0.9214], ["O", 0.9824, 0.7278, 0.6914], ["O", 0.4445, 0.4597, 0.9622]]}, "structure_after_r2scan": {"lattice_angstrom": [[9.567, 5.524, 0.0], [-9.567, 5.524, 0.0], [0.0, 0.0, 45.34]], "sites_fractional": [["Ga", 0.0115, 0.5, 0.6209], ["Ga", 0.1695, 0.8333, 0.6144], ["Ga", 0.0004, 0.9918, 0.6186], ["Ga", 0.171, 0.3296, 0.6189], ["Ga", 0.3389, 0.6726, 0.616], ["Ga", 0.3302, 0.1654, 0.62], ["Ga", 0.5017, 0.5083, 0.6219], ["Ga", 0.6736, 0.8397, 0.6181], ["Ga", 0.5042, 0.0032, 0.6145], ["Ga", 0.6669, 0.3372, 0.6189], ["Ga", 0.8318, 0.6642, 0.6157], ["Ga", 0.8342, 0.1694, 0.6202], ["N", 0.1681, 0.665, 0.6033], ["N", 0.3368, 0.0043, 0.6034], ["N", 0.1645, 0.1606, 0.6041], ["N", 0.3352, 0.502, 0.605], ["N", 0.5066, 0.837, 0.6033], ["N", 0.4987, 0.3384, 0.6067], ["N", 0.6652, 0.6695, 0.604], ["N", 0.841, 0.0069, 0.6048], ["N", 0.6714, 0.1728, 0.6033], ["N", 0.841, 0.4971, 0.6056], ["N", 0.9991, 0.8274, 0.6023], ["N", 0.0041, 0.3325, 0.6061], ["Ga", 0.1658, 0.6652, 0.5609], ["Ga", 0.334, 0.0019, 0.5608], ["Ga", 0.1661, 0.1656, 0.5617], ["Ga", 0.334, 0.4997, 0.562], ["Ga", 0.5013, 0.8336, 0.5607], ["Ga", 0.4994, 0.3344, 0.5628], ["Ga", 0.6651, 0.6666, 0.5615], ["Ga", 0.835, 0.0018, 0.5619], ["Ga", 0.6685, 0.1684, 0.5611], ["Ga", 0.8351, 0.4988, 0.5621], ["Ga", 0.9993, 0.8329, 0.5603], ["Ga", 0.0004, 0.333, 0.5625], ["N", 0.0, 0.5, 0.5474], ["N", 0.1667, 0.8333, 0.5474], ["N", 0.0, 0.0, 0.5474], ["N", 0.1667, 0.3333, 0.5474], ["N", 0.3333, 0.6667, 0.5474], ["N", 0.3333, 0.1667, 0.5474], ["N", 0.5, 0.5, 0.5474], ["N", 0.6667, 0.8333, 0.5474], ["N", 0.5, 0.0, 0.5474], ["N", 0.6667, 0.3333, 0.5474], ["N", 0.8333, 0.6667, 0.5474], ["N", 0.8333, 0.1667, 0.5474], ["Ga", 0.0, 0.5, 0.5043], ["Ga", 0.1667, 0.8333, 0.5043], ["Ga", 0.0, 0.0, 0.5043], ["Ga", 0.1667, 0.3333, 0.5043], ["Ga", 0.3333, 0.6667, 0.5043], ["Ga", 0.3333, 0.1667, 0.5043], ["Ga", 0.5, 0.5, 0.5043], ["Ga", 0.6667, 0.8333, 0.5043], ["Ga", 0.5, 0.0, 0.5043], ["Ga", 0.6667, 0.3333, 0.5043], ["Ga", 0.8333, 0.6667, 0.5043], ["Ga", 0.8333, 0.1667, 0.5043], ["N", 0.1667, 0.6667, 0.4901], ["N", 0.3333, 1.0, 0.4901], ["N", 0.1667, 0.1667, 0.4901], ["N", 0.3333, 0.5, 0.4901], ["N", 0.5, 0.8333, 0.4901], ["N", 0.5, 0.3333, 0.4901], ["N", 0.6667, 0.6667, 0.4901], ["N", 0.8333, 1.0, 0.4901], ["N", 0.6667, 0.1667, 0.4901], ["N", 0.8333, 0.5, 0.4901], ["N", 0.0, 0.8333, 0.4901], ["N", 1.0, 0.3333, 0.4901], ["Ga", 0.1667, 0.6667, 0.447], ["Ga", 0.3333, 1.0, 0.447], ["Ga", 0.1667, 0.1667, 0.447], ["Ga", 0.3333, 0.5, 0.447], ["Ga", 0.5, 0.8333, 0.447], ["Ga", 0.5, 0.3333, 0.447], ["Ga", 0.6667, 0.6667, 0.447], ["Ga", 0.8333, 1.0, 0.447], ["Ga", 0.6667, 0.1667, 0.447], ["Ga", 0.8333, 0.5, 0.447], ["Ga", 0.0, 0.8333, 0.447], ["Ga", 1.0, 0.3333, 0.447], ["N", 0.0, 0.5, 0.4329], ["N", 0.1667, 0.8333, 0.4329], ["N", 0.0, 0.0, 0.4329], ["N", 0.1667, 0.3333, 0.4329], ["N", 0.3333, 0.6667, 0.4329], ["N", 0.3333, 0.1667, 0.4329], ["N", 0.5, 0.5, 0.4329], ["N", 0.6667, 0.8333, 0.4329], ["N", 0.5, 0.0, 0.4329], ["N", 0.6667, 0.3333, 0.4329], ["N", 0.8333, 0.6667, 0.4329], ["N", 0.8333, 0.1667, 0.4329], ["Ga", 0.0, 0.5, 0.3897], ["Ga", 0.1667, 0.8333, 0.3897], ["Ga", 0.0, 0.0, 0.3897], ["Ga", 0.1667, 0.3333, 0.3897], ["Ga", 0.3333, 0.6667, 0.3897], ["Ga", 0.3333, 0.1667, 0.3897], ["Ga", 0.5, 0.5, 0.3897], ["Ga", 0.6667, 0.8333, 0.3897], ["Ga", 0.5, 0.0, 0.3897], ["Ga", 0.6667, 0.3333, 0.3897], ["Ga", 0.8333, 0.6667, 0.3897], ["Ga", 0.8333, 0.1667, 0.3897], ["N", 0.1667, 0.6667, 0.3756], ["N", 0.3333, 1.0, 0.3756], ["N", 0.1667, 0.1667, 0.3756], ["N", 0.3333, 0.5, 0.3756], ["N", 0.5, 0.8333, 0.3756], ["N", 0.5, 0.3333, 0.3756], ["N", 0.6667, 0.6667, 0.3756], ["N", 0.8333, 1.0, 0.3756], ["N", 0.6667, 0.1667, 0.3756], ["N", 0.8333, 0.5, 0.3756], ["N", 0.0, 0.8333, 0.3756], ["N", 1.0, 0.3333, 0.3756], ["H", 0.3333, 1.0, 0.3531], ["H", 0.1667, 0.1667, 0.3531], ["H", 0.3333, 0.5, 0.3531], ["H", 0.5, 0.8333, 0.3531], ["H", 0.6667, 0.6667, 0.3531], ["H", 0.6667, 0.1667, 0.3531], ["H", 0.8333, 0.5, 0.3531], ["H", 0.0, 0.8333, 0.3531], ["H", 1.0, 0.3333, 0.3531], ["Ga", 0.0001, 0.5, 0.0039], ["Ga", 0.1634, 0.8318, 0.0036], ["Ga", 0.002, 0.0053, 0.996], ["Ga", 0.1648, 0.3343, 0.9989], ["Ga", 0.3279, 0.6631, 0.0028], ["Ga", 0.3329, 0.1654, 0.0019], ["Ga", 0.4913, 0.4936, 0.0004], ["Ga", 0.673, 0.8278, 0.9987], ["Ga", 0.4968, 0.9975, 0.0014], ["Ga", 0.6603, 0.3325, 0.0033], ["Ga", 0.8324, 0.6647, 0.002], ["Ga", 0.8287, 0.1735, 0.9965], ["N", 0.1659, 0.6684, 0.017], ["N", 0.3327, 0.998, 0.0162], ["N", 0.1666, 0.1695, 0.0135], ["N", 0.3286, 0.498, 0.0156], ["N", 0.5041, 0.8306, 0.0122], ["N", 0.4947, 0.3322, 0.016], ["N", 0.6627, 0.6612, 0.014], ["N", 0.8309, 0.0033, 0.0109], ["N", 0.6629, 0.1635, 0.0144], ["N", 0.8321, 0.4989, 0.0154], ["N", 0.997, 0.8366, 0.0142], ["N", 0.9953, 0.3286, 0.0142], ["Ga", 0.1669, 0.6672, 0.0589], ["Ga", 0.3336, 0.0002, 0.0583], ["Ga", 0.1662, 0.1672, 0.0566], ["Ga", 0.3322, 0.4986, 0.0577], ["Ga", 0.5013, 0.833, 0.0568], ["Ga", 0.4987, 0.3332, 0.0581], ["Ga", 0.6655, 0.6657, 0.0573], ["Ga", 0.8336, 0.0014, 0.0555], ["Ga", 0.6671, 0.1659, 0.0573], ["Ga", 0.8333, 0.5002, 0.0581], ["Ga", 0.9996, 0.835, 0.0572], ["Ga", 0.9993, 0.3314, 0.0571], ["N", 0.0, 0.5, 0.0714], ["N", 0.1667, 0.8333, 0.0714], ["N", 0.0, 0.0, 0.0714], ["N", 0.1667, 0.3333, 0.0714], ["N", 0.3333, 0.6667, 0.0714], ["N", 0.3333, 0.1667, 0.0714], ["N", 0.5, 0.5, 0.0714], ["N", 0.6667, 0.8333, 0.0714], ["N", 0.5, 0.0, 0.0714], ["N", 0.6667, 0.3333, 0.0714], ["N", 0.8333, 0.6667, 0.0714], ["N", 0.8333, 0.1667, 0.0714], ["Ga", 0.0, 0.5, 0.1146], ["Ga", 0.1667, 0.8333, 0.1146], ["Ga", 0.0, 0.0, 0.1146], ["Ga", 0.1667, 0.3333, 0.1146], ["Ga", 0.3333, 0.6667, 0.1146], ["Ga", 0.3333, 0.1667, 0.1146], ["Ga", 0.5, 0.5, 0.1146], ["Ga", 0.6667, 0.8333, 0.1146], ["Ga", 0.5, 0.0, 0.1146], ["Ga", 0.6667, 0.3333, 0.1146], ["Ga", 0.8333, 0.6667, 0.1146], ["Ga", 0.8333, 0.1667, 0.1146], ["N", 0.1667, 0.6667, 0.1287], ["N", 0.3333, 1.0, 0.1287], ["N", 0.1667, 0.1667, 0.1287], ["N", 0.3333, 0.5, 0.1287], ["N", 0.5, 0.8333, 0.1287], ["N", 0.5, 0.3333, 0.1287], ["N", 0.6667, 0.6667, 0.1287], ["N", 0.8333, 1.0, 0.1287], ["N", 0.6667, 0.1667, 0.1287], ["N", 0.8333, 0.5, 0.1287], ["N", 0.0, 0.8333, 0.1287], ["N", 1.0, 0.3333, 0.1287], ["Ga", 0.1667, 0.6667, 0.1718], ["Ga", 0.3333, 1.0, 0.1718], ["Ga", 0.1667, 0.1667, 0.1718], ["Ga", 0.3333, 0.5, 0.1718], ["Ga", 0.5, 0.8333, 0.1718], ["Ga", 0.5, 0.3333, 0.1718], ["Ga", 0.6667, 0.6667, 0.1718], ["Ga", 0.8333, 1.0, 0.1718], ["Ga", 0.6667, 0.1667, 0.1718], ["Ga", 0.8333, 0.5, 0.1718], ["Ga", 0.0, 0.8333, 0.1718], ["Ga", 1.0, 0.3333, 0.1718], ["N", 0.0, 0.5, 0.186], ["N", 0.1667, 0.8333, 0.186], ["N", 0.0, 0.0, 0.186], ["N", 0.1667, 0.3333, 0.186], ["N", 0.3333, 0.6667, 0.186], ["N", 0.3333, 0.1667, 0.186], ["N", 0.5, 0.5, 0.186], ["N", 0.6667, 0.8333, 0.186], ["N", 0.5, 0.0, 0.186], ["N", 0.6667, 0.3333, 0.186], ["N", 0.8333, 0.6667, 0.186], ["N", 0.8333, 0.1667, 0.186], ["Ga", 0.0, 0.5, 0.2291], ["Ga", 0.1667, 0.8333, 0.2291], ["Ga", 0.0, 0.0, 0.2291], ["Ga", 0.1667, 0.3333, 0.2291], ["Ga", 0.3333, 0.6667, 0.2291], ["Ga", 0.3333, 0.1667, 0.2291], ["Ga", 0.5, 0.5, 0.2291], ["Ga", 0.6667, 0.8333, 0.2291], ["Ga", 0.5, 0.0, 0.2291], ["Ga", 0.6667, 0.3333, 0.2291], ["Ga", 0.8333, 0.6667, 0.2291], ["Ga", 0.8333, 0.1667, 0.2291], ["N", 0.1667, 0.6667, 0.2432], ["N", 0.3333, 1.0, 0.2432], ["N", 0.1667, 0.1667, 0.2432], ["N", 0.3333, 0.5, 0.2432], ["N", 0.5, 0.8333, 0.2432], ["N", 0.5, 0.3333, 0.2432], ["N", 0.6667, 0.6667, 0.2432], ["N", 0.8333, 1.0, 0.2432], ["N", 0.6667, 0.1667, 0.2432], ["N", 0.8333, 0.5, 0.2432], ["N", 0.0, 0.8333, 0.2432], ["N", 1.0, 0.3333, 0.2432], ["H", 0.3333, 1.0, 0.2657], ["H", 0.1667, 0.1667, 0.2657], ["H", 0.3333, 0.5, 0.2657], ["H", 0.5, 0.8333, 0.2657], ["H", 0.6667, 0.6667, 0.2657], ["H", 0.6667, 0.1667, 0.2657], ["H", 0.8333, 0.5, 0.2657], ["H", 0.0, 0.8333, 0.2657], ["H", 1.0, 0.3333, 0.2657], ["O", 0.3246, 0.1209, 0.9624], ["Si", 0.4579, 0.4795, 0.927], ["O", 0.5528, 0.9957, 0.8359], ["O", 0.1845, 0.8414, 0.6545], ["O", 0.9947, 0.9226, 0.6562], ["O", 0.6857, 0.9395, 0.7862], ["O", 0.8945, 0.9213, 0.8119], ["O", 0.6291, 0.5613, 0.9218], ["O", 0.0325, 0.6604, 0.751], ["O", 0.0502, 0.7494, 0.8318], ["O", 0.1723, 0.9469, 0.7048], ["O", 0.6399, 0.2067, 0.9128], ["Sm", 0.1789, 0.1287, 0.9236], ["Si", 0.7523, 0.7056, 0.9369], ["Sm", 0.4956, 0.7961, 0.933], ["O", 0.537, 0.2472, 0.8597], ["O", 0.6001, 0.948, 0.8993], ["O", 0.8662, 0.7808, 0.9113], ["Si", 0.2195, 0.2166, 0.6799], ["Si", 0.719, 0.3643, 0.7723], ["O", 0.2648, 0.7993, 0.7949], ["Si", 0.4637, 0.5817, 0.6934], ["O", 0.9881, 0.2578, 0.7302], ["Sm", 0.9604, 0.4956, 0.7159], ["O", 0.0337, 0.5222, 0.9644], ["O", 0.1439, 0.537, 0.9146], ["Si", 0.566, 0.577, 0.8373], ["Sm", 0.9629, 0.815, 0.7414], ["Si", 0.2216, 0.5969, 0.6774], ["O", 0.7856, 0.7705, 0.7002], ["Sm", 0.024, 0.585, 0.7975], ["O", 0.2882, 0.8074, 0.8649], ["Si", 0.0406, 0.1275, 0.8672], ["O", 0.504, 0.4472, 0.8143], ["O", 0.6926, 0.5851, 0.8572], ["O", 0.7872, 0.3338, 0.7441], ["O", 0.7631, 0.5191, 0.7079], ["O", 0.837, 0.6674, 0.9615], ["O", 0.1349, 0.5648, 0.8434], ["Sm", 0.2858, 0.7018, 0.7505], ["O", 0.8211, 0.2663, 0.8644], ["O", 0.2934, 0.9808, 0.9155], ["O", 0.6862, 0.2282, 0.7938], ["O", 0.3024, 0.6454, 0.9624], ["Si", 0.9577, 0.1026, 0.7196], ["O", 0.0948, 0.4751, 0.7614], ["O", 0.3215, 0.2774, 0.7076], ["O", 0.9835, 0.0323, 0.7481], ["O", 0.2034, 0.3227, 0.6577], ["O", 0.5271, 0.0236, 0.6548], ["Si", 0.2768, 0.9534, 0.7899], ["Si", 0.7464, 0.834, 0.7934], ["O", 0.5954, 0.144, 0.7037], ["Si", 0.161, 0.5078, 0.9487], ["O", 0.4474, 0.894, 0.7321], ["O", 0.4562, 0.9672, 0.9603], ["Si", 0.1267, 0.7, 0.8567], ["Sm", 0.0106, 0.6674, 0.9297], ["O", 0.9612, 0.2243, 0.7892], ["O", 0.063, 0.2274, 0.8964], ["O", 0.0569, 0.1209, 0.6924], ["Sm", 0.5408, 0.3324, 0.7077], ["Sm", 0.1012, 0.102, 0.7953], ["O", 0.126, 0.2312, 0.8408], ["Si", 0.066, 0.3176, 0.7631], ["O", 0.6346, 0.3256, 0.9642], ["Sm", 0.7839, 0.1229, 0.8246], ["O", 0.2966, 0.5295, 0.6983], ["Si", 0.8071, 0.6469, 0.6855], ["Si", 0.7067, 0.8577, 0.6906], ["O", 0.4053, 0.6481, 0.7815], ["Si", 0.6531, 0.1673, 0.6697], ["Sm", 0.4916, 0.2295, 0.8131], ["O", 0.3416, 0.7064, 0.6558], ["O", 0.8017, 0.2119, 0.956], ["Sm", 0.4497, 0.4859, 0.7673], ["O", 0.6799, 0.7885, 0.9549], ["O", 0.6373, 0.3016, 0.6596], ["O", 0.521, 0.5293, 0.7203], ["O", 0.0903, 0.0182, 0.8773], ["O", 0.7864, 0.0024, 0.711], ["O", 0.8701, 0.0328, 0.8637], ["Sm", 0.8133, 0.1383, 0.903], ["O", 0.7998, 0.4939, 0.7942], ["O", 0.4339, 0.583, 0.852], ["Sm", 0.4295, 0.7699, 0.8245], ["O", 0.2921, 0.1409, 0.6601], ["O", 0.0012, 0.6578, 0.8812], ["O", 0.0147, 0.0314, 0.9572], ["O", 0.2738, 0.0492, 0.8178], ["O", 0.8046, 0.194, 0.6602], ["O", 0.7659, 0.6044, 0.6527], ["Sm", 0.3635, 0.9229, 0.6909], ["Sm", 0.7359, 0.4069, 0.8778], ["O", 0.4096, 0.5864, 0.9135], ["O", 0.4289, 0.0527, 0.7754], ["O", 0.7537, 0.7407, 0.7675], ["O", 0.1794, 0.8403, 0.9626], ["O", 0.1522, 0.3627, 0.9587], ["O", 0.4985, 0.5327, 0.6627], ["O", 0.5435, 0.7535, 0.6987], ["O", 0.5684, 0.3471, 0.7616], ["O", 0.3616, 0.3394, 0.9086], ["O", 0.7143, 0.888, 0.6566], ["Si", 0.7266, 0.2988, 0.9413], ["O", 0.2113, 0.3145, 0.7685], ["Sm", 0.9029, 0.8048, 0.8593], ["Sm", 0.2301, 0.4548, 0.8772], ["Sm", 0.6298, 0.066, 0.7519], ["O", 0.0672, 0.5027, 0.6623], ["O", 0.1953, 0.6826, 0.7033], ["O", 0.6391, 0.7329, 0.8206], ["Sm", 0.4665, 0.0344, 0.8783], ["Si", 0.3203, 0.98, 0.95], ["O", 0.1423, 0.9353, 0.7721], ["Si", 0.0859, 0.8756, 0.6752], ["O", 0.8354, 0.4423, 0.9241], ["O", 0.9755, 0.7189, 0.6902], ["O", 0.442, 0.461, 0.9622]]}, "definitions": "The barrier for holes is the channel's valence edge less the insulator's, and that for electrons is the insulator's conduction edge less the channel's. By our own rule, the glass's valence edge passes over one filled level for every 20 anions, which in oxides usually puts it 0.2 to 0.7 eV under the highest, and with nitrogen can put it further. Its conduction edge passes over up to as many empty levels that are spread over fewer than ten atoms.", "run_times": ["r²SCAN and HSE06 on the channel's crystal in our DFT code (4 atoms): 11 s on 16 vCPUs (Intel Xeon).", "melt, quench and vibrations of the glass with PET-MAD, 6 runs (110 atoms): 1,749 to 2,078 s each on 4 vCPUs (AMD EPYC).", "r²SCAN relaxation of the glass in our DFT code, 6 runs (110 atoms): 252 to 716 s each on 16 vCPUs (Intel Xeon).", "levels of the glass in our DFT code, once with HSE06 and twice with dielectric-dependent PBE0, 6 runs (110 atoms): 326 to 575 s each on 16 vCPUs (Intel Xeon).", "melt and quench of the insulator on the channel with PET-MAD, 10 runs (287 atoms): 1,503 to 2,145 s each on 16 vCPUs (AMD EPYC).", "r²SCAN relaxation of the stack in our DFT code, 10 runs (377 atoms): 416 to 1,631 s each on 16 vCPUs (Intel Xeon)."]}